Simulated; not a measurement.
{"formula": "PdCu3Al2", "space_group": "Fddd", "property": "electric field gradients and quadrupole couplings", "method": {"name": "r²SCAN", "program": "our DFT code", "known_error": "In our tests on 74 crystals, 83 quadrupole couplings of various elements lay typically 10% from the measured ones, and within 25% four times in five, though small ones can be far off."}, "notes": ["The gradients are for atoms at rest. Vzz is the tensor's principal value of largest size. A coupling is the size of eQVzz/h, for the isotope's tabulated quadrupole moment Q (Stone, IAEA, INDC(NDS)-0833, 2021). A site's number counts its element's sites in the structure's order.", "The gradient at Pd is what is left of large parts that cancel. In our repeats of gradients over 0.3 × 10²¹ V/m² that passed our other checks, our DFT code's and VASP's sizes differed by over a quarter at 3 of 36 sites of Pd and 12 of 55 of Pt."], "caution": "Some of these results are doubtful; see the notes after them.", "structure": {"origin_choice": 2, "cell": {"a": 5.166, "b": 7.784, "c": 15.377}, "sites": [["Pd", "8a", 0.125, 0.125, 0.125], ["Cu", "8b", 0.125, 0.125, 0.625], ["Cu", "16g", 0.125, 0.125, 0.4652], ["Al", "16g", 0.125, 0.125, 0.299]], "relaxed_in": "r²SCAN", "starting_structure": "a calculated one from the Alexandria database"}, "values": {"sites": {"Pd": {"Vzz_1e21_V_per_m2": 4.39, "asymmetry": 0.34, "isotope": "105Pd", "quadrupole_coupling_size_MHz": 70.0, "highest_NQR_line_MHz": 20.6}, "Cu1": {"Vzz_1e21_V_per_m2": 2.15, "asymmetry": 0.6, "Vzz_axis": "along b", "isotope": "63Cu", "quadrupole_coupling_size_MHz": 11.5, "highest_NQR_line_MHz": 6.06}, "Cu2": {"Vzz_1e21_V_per_m2": 2.94, "asymmetry": 0.97, "isotope": "63Cu", "quadrupole_coupling_size_MHz": 15.6, "highest_NQR_line_MHz": 8.96}, "Al": {"Vzz_1e21_V_per_m2": -0.4, "asymmetry": 0.99, "isotope": "27Al", "quadrupole_coupling_size_MHz": 1.42, "highest_NQR_line_MHz": 0.377}}}, "ground_state": {"method": "r²SCAN", "program": "our DFT code", "energy_above_hull_meV_per_atom": 58, "magnetic_order": "none"}, "notes_on_the_results": {"notes": ["By Löwdin's projections, Cu1's d orbitals hold 9.75 electrons, and dxy + dx²−y² − (dxz + dyz)/2 − dz² is 0.00, with z along the axis of Vzz; Cu2's d orbitals hold 9.74 electrons, and dxy + dx²−y² − (dxz + dyz)/2 − dz² is +0.02, with z along the axis of Vzz. These counts move charge from anions to cations, so they compare only between sites with like neighbours, and to about 0.03 electron. A positive imbalance makes Vzz more positive, but uneven p orbitals, which aren't counted, often outweigh it.", "At Pd and Al, a coarser mesh of k-points may change the gradient by up to a quarter, or by 0.04 × 10²¹ V/m² where it is small.", "Where the asymmetry is near 1, Vzz's sign and axis say little."]}, "run_times": {"this_property": ["Our DFT code, r²SCAN single point with electric field gradients, 2 runs (12 atoms): 18 s (720 k-points) and 26 s (1,296 k-points) on 16 vCPUs.", "Our DFT code, r²SCAN single point (12 atoms, 720 k-points): 25 s on 16 vCPUs (Intel Xeon).", "Together these used 18 vCPU-minutes."]}}